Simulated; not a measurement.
{"formula": "Sr2Zn4AlGe3", "space_group": "P-4m2", "property": "electric field gradients and quadrupole couplings", "method": {"name": "r²SCAN", "program": "dft", "known_error": "In our tests on 74 crystals, 83 quadrupole couplings of various elements lay typically 10% from the measured ones, and within 25% four times in five, though small ones can be far off."}, "notes": ["The gradients are for atoms at rest. Vzz is the tensor's principal value of largest size. A coupling is the size of eQVzz/h, for the isotope's tabulated quadrupole moment Q (Stone, IAEA, INDC(NDS)-0833, 2021). A site's number counts its element's sites in the structure's order."], "caution": "Some of these results are doubtful; see the notes after them.", "values": {"sites": {"Sr": {"Vzz_1e21_V_per_m2": 2.54, "asymmetry": 0.72, "isotope": "87Sr", "quadrupole_coupling_size_MHz": 18.8, "highest_NQR_line_MHz": 2.99}, "Zn1": {"Vzz_1e21_V_per_m2": -2.23, "asymmetry": 0.0, "isotope": "67Zn", "quadrupole_coupling_size_MHz": 6.58, "highest_NQR_line_MHz": 1.97}, "Zn2": {"Vzz_1e21_V_per_m2": -2.58, "asymmetry": 0.0, "isotope": "67Zn", "quadrupole_coupling_size_MHz": 7.62, "highest_NQR_line_MHz": 2.29}, "Zn3": {"Vzz_1e21_V_per_m2": 2.67, "asymmetry": 0.38, "isotope": "67Zn", "quadrupole_coupling_size_MHz": 7.88, "highest_NQR_line_MHz": 2.3}, "Al": {"Vzz_1e21_V_per_m2": -3.53, "asymmetry": 0.0, "Vzz_axis": "along c", "isotope": "27Al", "quadrupole_coupling_size_MHz": 12.5, "highest_NQR_line_MHz": 3.75}, "Ge1": {"Vzz_1e21_V_per_m2": -8.99, "asymmetry": 0.0, "isotope": "73Ge", "quadrupole_coupling_size_MHz": 42.6, "highest_NQR_line_MHz": 7.1}, "Ge2": {"Vzz_1e21_V_per_m2": 1.17, "asymmetry": 0.56, "isotope": "73Ge", "quadrupole_coupling_size_MHz": 5.56, "highest_NQR_line_MHz": 0.903}}}, "structure": {"cell": {"a": 4.3, "c": 10.869}, "sites": [["Sr", "2g", 0, 0.5, 0.2444], ["Zn", "1a", 0, 0, 0], ["Zn", "1b", 0.5, 0.5, 0], ["Zn", "2g", 0, 0.5, 0.6367], ["Al", "1c", 0.5, 0.5, 0.5], ["Ge", "1d", 0, 0, 0.5], ["Ge", "2g", 0, 0.5, 0.8667]], "relaxed_in": "r²SCAN", "starting_structure": "a calculated one from the Alexandria database"}, "ground_state": {"method": "r²SCAN", "program": "dft", "energy_above_hull_meV_per_atom": 23, "magnetic_order": "none"}, "notes_on_the_results": {"notes": ["By Löwdin's projections, Al's p orbital along the axis of Vzz holds 1.09 electrons, and the two across it 0.71 each on average. These counts move charge from anions to cations, so they compare only between sites with like neighbours, and to about 0.03 electron. In our tests such counts followed large changes of a gradient, but not always those of about 10%.", "At Sr, Zn1, Zn2, Zn3, Ge1 and Ge2, a coarser mesh of k-points may change the gradient by up to a quarter, or by 0.04 × 10²¹ V/m² where it is small."]}, "run_times": {"this_property": ["r²SCAN single point with electric field gradients, 2 runs (10 atoms): 12 s (968 k-points) and 26 s (1,960 k-points) on 16 vCPUs (AMD EPYC).", "r²SCAN single point (10 atoms, 432 k-points): 26 s on 4 vCPUs (AMD EPYC).", "Together these used 12 vCPU-minutes."]}}